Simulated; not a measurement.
{"series": "Ions by the loss of X from Zn(NCO)X, in the gas", "what_changes": "the ligand X", "about": "These values are gathered from the members' own records, and the series may have further members that aren't given here. A pair of members is compared in the methods that have both. The methods disagree on it if two put it in opposite orders, each by more than any stated margin, and it's otherwise too close to tell if one is within that margin. Signs are counted likewise. A percentage is null where the mean size is within the margin. Agreement between methods doesn't show that they're right.", "quantities": [{"quantity": "the threshold at 0 K of dissociative attachment, with the electron on what is lost, in eV", "methods_and_checks": ["A threshold is the least energy that an electron has to bring for the parts at rest, with no barrier or resonance calculated, and a negative one means that the step gives out energy. Single points in PySCF, in a triple-zeta basis with diffuse functions (quadruple zeta for CCSD(T)), on ωB97X-D3(BJ) structures, with a shared spin–orbit shift and, unless the value is vertical, zero-point energy. A member may never have been made. Each ion has the lowest form that any start reached. Other isomers weren't searched for, and may lie lower. Thresholds of attachment aren't checked against measurements."], "members": [{"member": "e⁻ + ZnMe(NCO) → Zn(NCO) + CH3⁻ (X = Me)", "ωB97M-V": 3.31, "PBE0-D3(BJ)": 3.31, "r²SCAN-D4": 3.25, "B2GP-PLYP-D3(BJ)": 3.3, "CCSD(T)": 3.36}, {"member": "e⁻ + ZnEt(NCO) → Zn(NCO) + C2H5⁻ (X = Et)", "ωB97M-V": 3.33, "PBE0-D3(BJ)": 3.33, "r²SCAN-D4": 3.28, "B2GP-PLYP-D3(BJ)": 3.35, "CCSD(T)": 3.42}, {"member": "e⁻ + Zn(NCO)2 → Zn(NCO) + NCO⁻ (X = NCO, isocyanato)", "ωB97M-V": 0.91, "PBE0-D3(BJ)": 0.91, "r²SCAN-D4": 0.9, "B2GP-PLYP-D3(BJ)": 0.89, "CCSD(T)": 1.01}], "agreement": {"margin": 0.05, "all methods": {"on_each_member's_sign": {"agree": 3, "disagree": 0}, "on_each_pair's_order": {"agree": 2, "disagree": 0, "too_close_to_tell": 1}}, "PBE0-D3(BJ) against ωB97M-V": {"on_each_member's_sign": {"agree": 3, "disagree": 0}, "on_each_pair's_order": {"agree": 2, "disagree": 0, "too_close_to_tell": 1}, "mean_difference": 0.0, "mean_absolute_difference_as_percent_of_the_mean_size": 0.0, "mean_absolute_difference_in_changes_between_members_as_percent_of_their_mean_size": 0.0}, "r²SCAN-D4 against ωB97M-V": {"on_each_member's_sign": {"agree": 3, "disagree": 0}, "on_each_pair's_order": {"agree": 2, "disagree": 0, "too_close_to_tell": 1}, "mean_difference": -0.04, "mean_absolute_difference_as_percent_of_the_mean_size": 1.6, "mean_absolute_difference_in_changes_between_members_as_percent_of_their_mean_size": 2.1}, "B2GP-PLYP-D3(BJ) against ωB97M-V": {"on_each_member's_sign": {"agree": 3, "disagree": 0}, "on_each_pair's_order": {"agree": 2, "disagree": 0, "too_close_to_tell": 1}, "mean_difference": -0.00333, "mean_absolute_difference_as_percent_of_the_mean_size": 0.7, "mean_absolute_difference_in_changes_between_members_as_percent_of_their_mean_size": 1.7}, "CCSD(T) against ωB97M-V": {"on_each_member's_sign": {"agree": 3, "disagree": 0}, "on_each_pair's_order": {"agree": 2, "disagree": 0, "too_close_to_tell": 1}, "mean_difference": 0.08, "mean_absolute_difference_as_percent_of_the_mean_size": 3.2, "mean_absolute_difference_in_changes_between_members_as_percent_of_their_mean_size": 2.1}}}, {"quantity": "the threshold at 0 K of dissociative ionisation, in eV", "methods_and_checks": ["A threshold is the least energy that an electron has to bring for the parts at rest, with no barrier or resonance calculated, and a negative one means that the step gives out energy. Single points in PySCF, in a triple-zeta basis with diffuse functions (quadruple zeta for CCSD(T)), on ωB97X-D3(BJ) structures, with a shared spin–orbit shift and, unless the value is vertical, zero-point energy. A member may never have been made. Each ion has the lowest form that any start reached. Other isomers weren't searched for, and may lie lower. The check that follows covers only the members that are marked as within it. On 16 measured thresholds of dissociative ionisation (of halomethanes, three hydrides and three carbonyls), ωB97M-V is off by a mean of 0.25 eV (2.1%), which passes the limit of 3% that was set beforehand, as do its trends."], "members": [{"member": "e⁻ + ZnMe(NCO) → Zn(NCO)⁺ + CH3 + 2 e⁻ (X = Me)", "ωB97M-V": 12.23, "PBE0-D3(BJ)": 12.16, "r²SCAN-D4": 12.15, "B2GP-PLYP-D3(BJ)": 12.16, "CCSD(T)": 12.28}, {"member": "e⁻ + ZnEt(NCO) → Zn(NCO)⁺ + C2H5 + 2 e⁻ (X = Et)", "ωB97M-V": 11.95, "PBE0-D3(BJ)": 11.87, "r²SCAN-D4": 11.87, "B2GP-PLYP-D3(BJ)": 11.92, "CCSD(T)": 12.07}, {"member": "e⁻ + Zn(NCO)2 → Zn(NCO)⁺ + NCO + 2 e⁻ (X = NCO, isocyanato)", "ωB97M-V": 13.26, "PBE0-D3(BJ)": 13.25, "r²SCAN-D4": 13.28, "B2GP-PLYP-D3(BJ)": 13.39, "CCSD(T)": 13.46}], "agreement": {"margin": 0.05, "all methods": {"on_each_member's_sign": {"agree": 3, "disagree": 0}, "on_each_pair's_order": {"agree": 3, "disagree": 0}}, "PBE0-D3(BJ) against ωB97M-V": {"on_each_member's_sign": {"agree": 3, "disagree": 0}, "on_each_pair's_order": {"agree": 3, "disagree": 0}, "mean_difference": -0.0533, "mean_absolute_difference_as_percent_of_the_mean_size": 0.4, "mean_absolute_difference_in_changes_between_members_as_percent_of_their_mean_size": 5.3}, "r²SCAN-D4 against ωB97M-V": {"on_each_member's_sign": {"agree": 3, "disagree": 0}, "on_each_pair's_order": {"agree": 3, "disagree": 0}, "mean_difference": -0.0467, "mean_absolute_difference_as_percent_of_the_mean_size": 0.5, "mean_absolute_difference_in_changes_between_members_as_percent_of_their_mean_size": 7.6}, "B2GP-PLYP-D3(BJ) against ωB97M-V": {"on_each_member's_sign": {"agree": 3, "disagree": 0}, "on_each_pair's_order": {"agree": 3, "disagree": 0}, "mean_difference": 0.01, "mean_absolute_difference_as_percent_of_the_mean_size": 0.6, "mean_absolute_difference_in_changes_between_members_as_percent_of_their_mean_size": 15.3}, "CCSD(T) against ωB97M-V": {"on_each_member's_sign": {"agree": 3, "disagree": 0}, "on_each_pair's_order": {"agree": 3, "disagree": 0}, "mean_difference": 0.123, "mean_absolute_difference_as_percent_of_the_mean_size": 1.0, "mean_absolute_difference_in_changes_between_members_as_percent_of_their_mean_size": 11.5}}}, {"quantity": "the threshold at 0 K of dissociative attachment, with the electron on what remains, in eV", "methods_and_checks": ["A threshold is the least energy that an electron has to bring for the parts at rest, with no barrier or resonance calculated, and a negative one means that the step gives out energy. Single points in PySCF, in a triple-zeta basis with diffuse functions (quadruple zeta for CCSD(T)), on ωB97X-D3(BJ) structures, with a shared spin–orbit shift and, unless the value is vertical, zero-point energy. A member may never have been made. Each ion has the lowest form that any start reached. Other isomers weren't searched for, and may lie lower. Thresholds of attachment aren't checked against measurements."], "members": [{"member": "e⁻ + ZnMe(NCO) → Zn(NCO)⁻ + CH3 (X = Me)", "ωB97M-V": 1.1, "PBE0-D3(BJ)": 1.07, "r²SCAN-D4": 0.98, "B2GP-PLYP-D3(BJ)": 1.04, "CCSD(T)": 1.13}, {"member": "e⁻ + ZnEt(NCO) → Zn(NCO)⁻ + C2H5 (X = Et)", "ωB97M-V": 0.82, "PBE0-D3(BJ)": 0.78, "r²SCAN-D4": 0.69, "B2GP-PLYP-D3(BJ)": 0.8, "CCSD(T)": 0.92}, {"member": "e⁻ + Zn(NCO)2 → Zn(NCO)⁻ + NCO (X = NCO, isocyanato)", "ωB97M-V": 2.13, "PBE0-D3(BJ)": 2.16, "r²SCAN-D4": 2.11, "B2GP-PLYP-D3(BJ)": 2.28, "CCSD(T)": 2.31}], "agreement": {"margin": 0.05, "all methods": {"on_each_member's_sign": {"agree": 3, "disagree": 0}, "on_each_pair's_order": {"agree": 3, "disagree": 0}}, "PBE0-D3(BJ) against ωB97M-V": {"on_each_member's_sign": {"agree": 3, "disagree": 0}, "on_each_pair's_order": {"agree": 3, "disagree": 0}, "mean_difference": -0.0133, "mean_absolute_difference_as_percent_of_the_mean_size": 2.5, "mean_absolute_difference_in_changes_between_members_as_percent_of_their_mean_size": 5.3}, "r²SCAN-D4 against ωB97M-V": {"on_each_member's_sign": {"agree": 3, "disagree": 0}, "on_each_pair's_order": {"agree": 3, "disagree": 0}, "mean_difference": -0.09, "mean_absolute_difference_as_percent_of_the_mean_size": 6.7, "mean_absolute_difference_in_changes_between_members_as_percent_of_their_mean_size": 8.4}, "B2GP-PLYP-D3(BJ) against ωB97M-V": {"on_each_member's_sign": {"agree": 3, "disagree": 0}, "on_each_pair's_order": {"agree": 3, "disagree": 0}, "mean_difference": 0.0233, "mean_absolute_difference_as_percent_of_the_mean_size": 5.7, "mean_absolute_difference_in_changes_between_members_as_percent_of_their_mean_size": 16.0}, "CCSD(T) against ωB97M-V": {"on_each_member's_sign": {"agree": 3, "disagree": 0}, "on_each_pair's_order": {"agree": 3, "disagree": 0}, "mean_difference": 0.103, "mean_absolute_difference_as_percent_of_the_mean_size": 7.7, "mean_absolute_difference_in_changes_between_members_as_percent_of_their_mean_size": 11.5}}}]}